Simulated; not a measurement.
{"formula": "ScCoNiSn", "space_group": "F-43m", "property": "Mössbauer parameters", "of": {"nucleus": "119Sn"}, "method": {"name": "r²SCAN", "program": "dft", "known_error": "In our tests its isomer shifts missed 27 measured ones by 0.12 mm/s on average, and its splittings were typically a quarter off, and too large for tin(II)."}, "notes": ["The parameters are for atoms at rest. Velocities are for the γ ray of 23.87 keV.", "The hyperfine field rests on the calculated magnetic order, leaves out its orbital and dipolar parts, and isn't given as a value. At Sb in Pd₂MnSb it was 15% too large (Phys. Rev. C 13, OSTI 7362589).", "The isomer shift is against CaSnO₃ or SnO₂, from the density at the nucleus by a straight line that is fitted to the measured shifts of 27 sites. How well it ranks similar crystals hasn't been tested.", "The values leave out spin–orbit coupling.", "The remaining notes are on the crystal's structure and ground state.", "r²SCAN puts the magnetic metals Cr, Fe and Co too low in energy beside many of their compounds, so one that has been made can seem unstable, most of all where that element is among its competing phases.", "r²SCAN can give a metal moments that are too large, or that the real one lacks, and can choose the wrong order."], "structure": {"cell": {"a": 6.241}, "sites": [["Sc", "4a", 0, 0, 0], ["Co", "4c", 0.25, 0.25, 0.25], ["Ni", "4d", 0.75, 0.75, 0.75], ["Sn", "4b", 0.5, 0.5, 0.5]], "relaxed_in": "r²SCAN", "starting_structure": "a calculated one from the Materials Project"}, "values": {"sites": {"Sn": {"isomer_shift_mm_per_s": 1.26, "quadrupole_splitting_mm_per_s": 0, "contact_hyperfine_field_T": null}}}, "ground_state": {"method": "r²SCAN", "program": "dft", "energy_above_hull_meV_per_atom": 22, "magnetic_order": "ferromagnetic"}, "notes_on_the_results": {"notes": ["At Sn the calculation gives a contact hyperfine field of +32.8 T, counted as positive along the crystal's net spin moment.", "By Löwdin's projections, Sn's valence shell holds 1.37 s and 3.44 p electrons. These counts move charge from anions to cations, so they compare only between sites with like neighbours, and to about 0.03 electron. In a few test crystals an s electron was worth about +3.6 mm/s of shift, and a p electron −0.4."]}, "run_times": {"this_property": ["r²SCAN single point with electric field gradients (4 atoms, 25×25×25 k-mesh, spin-polarised): 58 s on 16 vCPUs (AMD EPYC).", "r²SCAN single point with electric field gradients (4 atoms, 19×19×19 k-mesh, spin-polarised): 97 s on 4 vCPUs (AMD EPYC).", "r²SCAN single point (4 atoms, 15×15×15 k-mesh, spin-polarised): 61 s on 4 vCPUs (AMD EPYC).", "Together these used 26 vCPU-minutes."]}}